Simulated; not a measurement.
{"formula": "Ba2Co(BO3)2", "space_group": "C2/m", "property": "band gap", "method": {"name": "HSE06, without phonons or spin–orbit coupling", "program": "dft", "known_error": "In our tests on 44 magnetic insulators of 3d metals, HSE06 missed the measured gap, mostly an edge of absorption, by 0.7 eV on average, and was usually too wide."}, "notes": ["Whether the gap is direct is judged in the zone of the magnetic cell, which is twice as large as the crystal's primitive cell and folds its bands.", "Excitations within a partly filled d shell can absorb light far below this gap.", "The remaining notes are on the crystal's structure and ground state.", "r²SCAN+U can choose the wrong magnetic order, or give one to a crystal that really has none."], "structure": {"cell": {"a": 9.435, "b": 5.296, "c": 6.264, "beta": 117.88}, "sites": [["Ba", "4i", 0.2165, 0, 0.6753], ["Co", "2a", 0, 0, 0], ["B", "4i", 0.4236, 0, 0.23], ["O", "4i", 0.269, 0, 0.1992], ["O", "8j", 0.0024, 0.2739, 0.2449]], "relaxed_in": "r²SCAN+U (U = 2.3 eV on Co)", "starting_structure": "a calculated one from the Open Quantum Materials Database"}, "values": {"band_gap_eV": 4.63, "gap_type": "direct", "least_direct_gap_eV": 4.63, "sizes_of_the_largest_moments_within_atomic_spheres_μB": {"Co": 2.65}}, "ground_state": {"method": "r²SCAN+U", "program": "dft", "energy_above_hull_meV_per_atom": 0, "band_gap_eV": 3.42, "magnetic_order": "antiferromagnetic"}, "run_times": {"this_property": ["HSE06 single point with band energies (22 atoms, 18 k-points, bands at 6 k-points, spin-polarised): 39 s on 16 vCPUs (AMD EPYC)."]}}